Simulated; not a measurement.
{"formula": "TiV2Mo2", "space_group": "Cmcm", "property": "plasma frequency and Fermi velocity", "method": {"name": "r²SCAN", "program": "The DFT code and BoltzTraP2 26.3.1", "known_error": "In our tests on 28 metals, its plasma frequencies missed the measured ones by 13% in the median and were mostly too high, most of all in the magnets Fe and FeSn, at 1.7 and 2.6 times the measured."}, "notes": ["BoltzTraP2 interpolated the bands from 1632 irreducible k-points. The sums over the Fermi surface are at 300 K, without spin–orbit coupling. The plasma frequency is Drude's, unscreened. All electrons are taken to have one mean free path λ, which isn't calculated. Correlations that make electrons heavier are left out.", "These are the figures of the magnetic order that is given, and can change much with that order."], "caution": "The crystal's structure or ground state is in some doubt; see the notes after the results.", "structure": {"cell": {"a": 4.225, "b": 15.38, "c": 4.533}, "sites": [["Ti", "4c", 0, 0.1474, 0.25], ["V", "4c", 0, 0.3465, 0.25], ["V", "4c", 0, 0.9545, 0.25], ["Mo", "4c", 0, 0.5467, 0.25], ["Mo", "4c", 0, 0.7541, 0.25]], "relaxed_in": "r²SCAN", "starting_structure": "a calculated one from the Alexandria database"}, "values": {"plasma_frequency_eV": 5.22, "rms_fermi_velocity_1e5_m_per_s": 3.93, "resistivity_times_mean_free_path_1e-16_ohm_m2": 7.59, "lowest_plasma_frequency_eV": 4.01, "highest_plasma_frequency_eV": 6.06, "resistivity_times_mean_free_path_along_best_axis_1e-16_ohm_m2": 5.86, "resistivity_times_mean_free_path_along_worst_axis_1e-16_ohm_m2": 12.6, "spin_polarisation_of_current_percent": 3}, "ground_state": {"method": "r²SCAN", "program": "dft", "energy_above_hull_meV_per_atom": 45, "magnetic_order": "ferromagnetic", "kind_of_order_is_decided_in_this_method": false}, "notes_on_the_results": {"notes": ["The plasma frequency is 6.06 eV along c, 5.40 along a and 4.01 along b, with a root mean square of 5.22.", "The resistivity times λ is 5.86 × 10⁻¹⁶ Ω m² along c, 6.88 along a and 12.6 along b, with a harmonic mean of 7.59.", "The mean plasma frequency is 3.74 eV for the majority spin and 3.64 eV for the minority spin, which add in squares. In these sums the two spins have 0.51 and 0.49 states per eV and atom, with root-mean-square velocities of 3.94 and 3.92 × 10⁵ m/s. With one relaxation time, the current's spin polarisation is 3%, in favour of the majority spin.", "The remaining notes are on the crystal's structure and ground state.", "The magnetic order is undecided, since the lowest states are too close to rank with confidence. DFT often gives a metal weak moments that the real one lacks, so this one's may not be real."]}, "run_times": {"this_property": ["r²SCAN single point with band energies, 9 runs (10 atoms, 576 k-points, spin-polarised): from 19 s (bands at 96 k-points) to 36 s (bands at 544 k-points) on 16 vCPUs (AMD EPYC), summing to 4.8 min.", "BoltzTraP2, band interpolation and Boltzmann transport, 4 runs (10 atoms, 22 bands): from 9 s (96 irreducible k-points) to 29 s (1,632 irreducible k-points) on 4 vCPUs (AMD EPYC), summing to 63 s.", "Together these used 82 vCPU-minutes."]}}